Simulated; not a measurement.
{"formula": "Sc4Cr2Al3C3", "space_group": "C2/c", "property": "Bader charges", "method": {"name": "r²SCAN, with Bader's analysis of the density", "program": "our DFT code", "known_error": "In our tests on over 100 crystals, our DFT code's and VASP's mean charges of an element differed by 0.01 e in the median, and by about 0.3 e at most, in perchlorates, where our DFT code's match a calculation with all the electrons."}, "notes": ["A Bader charge is not an oxidation state: in a salt it's usually smaller, and in an alloy it also counts how the atoms share the space.", "Our own script averages the atoms' charges, and gives any maximum of the density on a bond between two like atoms of a non-metal or metalloid to those atoms.", "Electrons between the atoms, as in an electride, count as an atom's unless the density has a maximum there.", "The remaining notes are on the crystal's structure and ground state.", "r²SCAN puts the magnetic metals Cr, Fe and Co too low in energy beside many of their compounds, so one that has been made can seem unstable, most of all where that element is among its competing phases.", "r²SCAN can give a metal moments that are too large, or that the real one lacks, and can choose the wrong order."], "values": {"mean_charges_e": {"Sc": 1.55, "Cr": 0.81, "Al": -0.75, "C": -1.86}, "mean_basin_volumes_Å3": {"Sc": 10.5, "Cr": 11.8, "Al": 23.4, "C": 13.7}}, "structure": {"cell": {"a": 9.437, "b": 5.5, "c": 14.023, "beta": 103.43}, "sites": [["Sc", "8f", 0.1141, 0.0728, 0.0927], ["Sc", "8f", 0.2136, 0.0904, 0.4073], ["Cr", "8f", 0.0635, 0.4112, 0.9285], ["Al", "4e", 0, 0.8581, 0.25], ["Al", "8f", 0.1398, 0.444, 0.2477], ["C", "4c", 0.25, 0.25, 0], ["C", "8f", 0.0761, 0.2715, 0.4999]], "relaxed_in": "r²SCAN", "starting_structure": "a calculated one from the Open Quantum Materials Database"}, "ground_state": {"method": "r²SCAN", "program": "our DFT code", "energy_above_hull_meV_per_atom": 126, "magnetic_order": "antiferromagnetic"}, "run_times": {"this_property": ["Our DFT code, r²SCAN single point with Bader charges (48 atoms, 144 k-points, spin-polarised): 13 min on 16 vCPUs (Intel Xeon)."]}}